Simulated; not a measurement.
{"formula": "Ge2ON2", "space_group": "Cmc2_1", "property": "elastic stiffness", "method": {"name": "r²SCAN, from the stresses under strains of about 1% with the atoms relaxed, at 0 K", "program": "dft", "known_error": "In our tests of r²SCAN on semiconductors and insulators without moments, the bulk modulus was typically 6% from the measured one (167 crystals), and the shear modulus 4%, mostly too high (57)."}, "notes": ["The constants are the independent ones, in Voigt's notation, with x along a and y in the plane of a and b.", "The first three moduli are a polycrystal's, as Hill's means of Reuss's and Voigt's bounds, and they give the sound speeds and the Debye temperature. The hydrostatic bulk modulus is a single crystal's, in the limit of zero pressure. The minimum conductivity is Cahill's estimate of what vibrations alone would carry in the same solid fully disordered, at high temperature, and isn't the crystal's.", "An elastically stable crystal can still have unstable vibrations.", "The remaining notes are on the crystal's structure and ground state.", "A crystal with this formula and space group has been made, but this one began from another, predicted structure, and needn't have the same arrangement of atoms.", "The gap in r²SCAN is typically 20 to 30% too narrow, by our tests."], "caution": "Some of these results are doubtful; see the notes after them.", "structure": {"cell": {"a": 3.063, "b": 17.638, "c": 4.841}, "sites": [["Ge", "4a", 0, 0.0574, 0], ["Ge", "4a", 0, 0.2912, 0.3074], ["O", "4a", 0, 0.0337, 0.3534], ["N", "4a", 0, 0.2271, 0.6136], ["N", "4a", 0, 0.3901, 0.4239]], "relaxed_in": "r²SCAN", "starting_structure": "a calculated one from the Materials Project"}, "values": {"bulk_modulus_GPa": 48.5, "shear_modulus_GPa": 62.3, "young_modulus_GPa": 131, "poisson_ratio": 0.05, "elastically_stable": true, "elastic_constants_GPa": {"C11": 360, "C12": 19.1, "C13": -0.3, "C22": 139, "C23": 5.1, "C33": 41.8, "C44": 62.9, "C55": 57.3, "C66": 68.1}, "density_g_per_cm3": 4.81, "hydrostatic_bulk_modulus_GPa": 31.6, "bulk_modulus_bounds_GPa": [31.6, 65.3], "shear_modulus_bounds_GPa": [52.6, 72.1], "universal_anisotropy_index": 2.9, "bulk_over_shear_modulus": 0.78, "young_moduli_along_x_y_z_GPa": [357, 137, 41.6], "linear_compressibilities_along_x_y_z_per_TPa": [2.48, 6.0, 23.2], "longitudinal_sound_speed_km_per_s": 5.23, "transverse_sound_speed_km_per_s": 3.6, "mean_sound_speed_km_per_s": 3.92, "debye_temperature_K": 495, "minimum_lattice_thermal_conductivity_W_per_m_K": 1.2}, "ground_state": {"method": "r²SCAN", "program": "dft", "energy_above_hull_meV_per_atom": 34, "magnetic_order": "none"}, "notes_on_the_results": {"notes": ["The crystal is so anisotropic that its polycrystal's moduli are only a rough guide.", "The remaining notes are on the crystal's structure and ground state.", "The crystal's relaxation moved far from the starting structure.", "Another structure of this formula, a measured one (COD 1001224) in space group Cmc2_1 too but with its atoms arranged differently, lies 30 meV per atom below the crystal."]}, "run_times": {"this_property": ["r²SCAN relaxation in a fixed cell for the elastic constants, 6 runs (10 atoms, 144 k-points): from 13 s to 47 s (both of those: 5 steps) on 16 vCPUs (Intel Xeon), summing to 2.8 min.", "r²SCAN relaxation in a fixed cell for the elastic constants (10 atoms, 144 k-points, 1 step): 16 s on 4 vCPUs (Intel Xeon).", "Together these used 46 vCPU-minutes."]}}